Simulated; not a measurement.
{"formula": "Eu2Co3O8", "space_group": "C2/m", "property": "magnetic ground state among collinear orders", "method": {"name": "r²SCAN+U (U = 2.3 eV on Co)", "program": "dft", "known_error": "On oxides and halides with a U in our tests, it told rightly whether a magnet has a net moment or is an antiferromagnet in 158 of 184, missed measured ordered moments by 0.3 μB on average, and gave an order to 10 of 11 that really have none. Its competing phases and elements may have used any of our builds. Put on one zero, their energies agreed within 0.13 meV per atom in nine of ten, but about one magnetic run in fifty ended in another state."}, "notes": ["The moments are spins alone, and a site's is that within a sphere whose radius is about 0.4 of its atom's shortest bond.", "A label such as Co1 counts that element's sites, in the structure's order.", "r²SCAN puts Eu's filled 4f levels too high, which narrows the gap of a compound of divalent Eu or closes it, and its volume can be 5% too small. It also binds trivalent Eu too weakly, by about 0.6 eV for each Eu atom beyond its usual error, in our test against measurement.", "Beside the open 4f shell of trivalent Ce, Eu or Yb, the gap in r²SCAN+U usually opens at the 4f levels, and was 4 to 8 times too narrow in our tests on five oxides."], "caution": "Some of these results are doubtful; see the notes after them.", "values": {"magnetic_order": "antiferromagnetic", "kind_of_order_is_decided_in_this_method": false, "net_moment_μB_per_formula_unit": 0.0, "site_moments_μB": {"Eu": [5.96, -5.96], "Co1": [0.91, -0.91], "O1": [0.05, -0.05], "O2": [0.11, -0.11], "O3": [0.03, -0.03]}, "list_of_orders": [{"order": "the ground state's order (spins opposed in all of the Co1–Co1 pairs at 4.96 Å, none at 5.83 Å and all at 6.18 Å)", "energy_meV_per_magnetic_atom": -0.4}, {"order": "spins opposed in none of the Co1–Co1 pairs at 4.96 Å, none at 5.83 Å and all at 6.18 Å", "energy_meV_per_magnetic_atom": -0.3}, {"order": "parallel spins", "energy_meV_per_magnetic_atom": 0}, {"order": "spins opposed in none of the Co1–Co1 pairs at 4.96 Å, all at 5.83 Å and half at 6.18 Å", "energy_meV_per_magnetic_atom": 1.1}]}, "structure": {"cell": {"a": 10.901, "b": 5.83, "c": 4.959, "beta": 109.71}, "sites": [["Eu", "4i", 0.2788, 0, 0.8167], ["Co", "2a", 0, 0, 0], ["Co", "4h", 0, 0.2512, 0.5], ["O", "4i", 0.0956, 0, 0.4024], ["O", "4i", 0.3954, 0, 0.5389], ["O", "8j", 0.1011, 0.2192, 0.898]], "relaxed_in": "r²SCAN+U (U = 2.3 eV on Co)", "starting_structure": "a guess, made by putting other elements into another crystal's structure, and relaxing or resizing it with learned potentials"}, "ground_state": {"method": "r²SCAN+U", "program": "dft", "energy_above_hull_meV_per_atom": 70}, "notes_on_the_results": {"notes": ["By their coarse meshes of k-points, the list's energies can be several meV off.", "Its Eu has a moment of about 6 μB, which marks it as trivalent, or nearly so. The real trivalent ion has no moment in its ground state, since its orbital moment, which is left out here, cancels its spin. r²SCAN+U also puts its one empty majority-spin 4f level at or just above the Fermi level, which closes any real gap or makes it far too narrow.", "The magnetic order is undecided, since the lowest states are too close to rank with confidence. One of them has a net moment of 13.0 μB per formula unit, and the values are for another. Co spins are opposed in all of the Co1–Co1 pairs at 4.96 Å and in none at 5.83 Å. Eu spins are opposed in all of the Eu–Eu pairs at 3.60 Å and in none at 4.17 Å.", "This is the lowest state found from 19 collinear starts. The list's distances and energies, per magnetic atom, are from rougher runs with fewer k-points, on the structure relaxed from parallel spins. With the full k-points, and relaxed only where that promised a gain, this state lies 0.4 meV per magnetic atom below parallel spins. Relaxing this order promised next to no gain, so its structure is the one to which the parallel start relaxed. The gap depends on the order: in r²SCAN+U and on the same k-points, another state, with a net moment of 13.0 μB per formula unit, has a gap that is 0.22 eV narrower. The list leaves out further states, from +2.0 up. The atoms that count as magnetic here are all of the Eu and 1/3 of the Co.", "The electrons with a U may settle in several states, and this is the lowest that a search found in this cell. A run that starts from free atoms' orbitals, with high parallel spins, ends instead in a metal. That lies 159 meV per atom above the lowest state that a search of the orbitals finds, with both on a starting guess that a learned potential had relaxed and DFT hadn't."]}}